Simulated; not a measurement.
{"formula": "Pd8InGe2", "space_group": "Immm", "property": "plasma frequency and Fermi velocity", "method": {"name": "r²SCAN", "program": "The DFT code and BoltzTraP2 26.3.1", "known_error": "In our tests on 28 metals, its plasma frequencies missed the measured ones by 13% in the median and were mostly too high, most of all in the magnets Fe and FeSn, at 1.7 and 2.6 times the measured."}, "notes": ["BoltzTraP2 interpolated the bands from 1513 irreducible k-points. The sums over the Fermi surface are at 300 K, without spin–orbit coupling. The plasma frequency is Drude's, unscreened. All electrons are taken to have one mean free path λ, which isn't calculated. Correlations that make electrons heavier are left out."], "structure": {"cell": {"a": 3.999, "b": 7.031, "c": 12.185}, "sites": [["Pd", "4g", 0, 0.3034, 0], ["Pd", "4i", 0, 0, 0.1494], ["Pd", "8l", 0, 0.2204, 0.3343], ["In", "2b", 0, 0.5, 0.5], ["Ge", "4j", 0.5, 0, 0.3196]], "relaxed_in": "r²SCAN", "starting_structure": "a calculated one from the Alexandria database"}, "values": {"plasma_frequency_eV": 4.87, "rms_fermi_velocity_1e5_m_per_s": 6.8, "resistivity_times_mean_free_path_1e-16_ohm_m2": 15.0, "lowest_plasma_frequency_eV": 4.46, "highest_plasma_frequency_eV": 5.57, "resistivity_times_mean_free_path_along_best_axis_1e-16_ohm_m2": 11.8, "resistivity_times_mean_free_path_along_worst_axis_1e-16_ohm_m2": 18.0}, "ground_state": {"method": "r²SCAN", "program": "dft", "energy_above_hull_meV_per_atom": 33, "magnetic_order": "none"}, "notes_on_the_results": {"notes": ["The plasma frequency is 5.57 eV along b, 4.49 along a and 4.46 along c, with a root mean square of 4.87. On their own k-mesh, these sums have 0.31 states per eV and atom at the Fermi level.", "The resistivity times λ is 11.8 × 10⁻¹⁶ Ω m² along b, 17.0 along c and 18.0 along a, with a harmonic mean of 15.0."]}, "run_times": {"this_property": ["r²SCAN single point with band energies, 8 runs (11 atoms, 300 k-points): from 11 s (bands at 93 k-points) to 27 s (bands at 756 k-points) on 16 vCPUs (AMD EPYC), summing to 2.7 min.", "BoltzTraP2, band interpolation and Boltzmann transport, 4 runs (11 atoms, 5 bands): from 8 s (221 irreducible k-points) to 20 s (1,513 irreducible k-points) on 4 vCPUs (AMD EPYC), summing to 47 s.", "Together these used 47 vCPU-minutes."]}}